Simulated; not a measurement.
{"formula": "Lu3Be2Si4", "space_group": "C2/m", "property": "optical response and colour of a metal", "method": {"name": "r²SCAN", "program": "dft", "known_error": "In our tests on 21 metals, its reflectance near 633 nm missed the measured one by 4 percentage points in the median, but by 19 to 28 in copper, TiN and AuAl₂, and in an earlier test by 38 in VN."}, "notes": ["The spectrum is that of independent particles, without local fields or spin–orbit coupling. The free electrons' damping isn't calculated, but taken as 0.1 eV. The transitions between bands are smeared by 0.1 eV, and their lifetimes, which would smooth peaks and dips, are left out.", "A reflectance is a flat surface's at normal incidence, and the colour is that of its mirror reflection in daylight. They and ε are means over polarisations. The film is free-standing and has that mean ε, and the sunlight is AM1.5G. The sphere is far smaller than the wavelength, and a value for a range is a mean over photon energy.", "The lowest plasmon is taken as the first energy at which ε₁ rises through zero with an ε₂ under 2, or under 5 if that zero is sharp. The strongest peak of energy loss can lie far higher. Over 8 eV ε₁ often grazes zero, so the plasmon can be many eV wide, and another zero could have counted. Its energy hasn't been tested against measurement."], "values": {"unscreened_plasma_energy_of_free_electrons_eV": 4.19, "least_unscreened_plasma_energy_over_polarisations_eV": 3.59, "polarisation_of_plasmon_and_onset": "in the direction in which the crystal conducts best", "lowest_plasmon_eV": 16.85, "interband_onset_eV": null, "reflectance_percent": {"450 nm": 53, "550 nm": 56, "633 nm": 52, "650 nm": 52}, "permittivity_at_633_nm": {"ε1": 8.9, "ε2": 23}, "interband_ε2": {"0.5 eV": 19, "0.75 eV": 11, "1 eV": 15, "1.25 eV": 19, "1.5 eV": 22, "2 eV": 24, "3 eV": 13, "5 eV": 12}, "colour_CIELAB": {"L*": 79, "a*": -4, "b*": 2, "C*": 5}, "sunlight_absorbed_by_an_opaque_piece_percent": 47, "daylight_through_a_10_nm_film_percent": 18, "width_of_hyperbolic_range_eV": 0.0, "absorption_of_a_small_sphere_in_water_um2_per_um3": {"400 to 700 nm": 13, "700 to 1350 nm": 4.6}, "mean_interband_ε2_from_800_to_2500_nm": 16}, "structure": {"cell": {"a": 10.225, "b": 3.844, "c": 7.678, "beta": 100.17}, "sites": [["Lu", "2a", 0, 0, 0], ["Lu", "4i", 0.3347, 0, 0.3337], ["Be", "4i", 0.3913, 0, 0.7192], ["Si", "4i", 0.0609, 0, 0.3841], ["Si", "4i", 0.2846, 0, 0.9366]], "relaxed_in": "r²SCAN", "starting_structure": "a guess, made by putting other elements into another crystal's structure, and relaxing or resizing it with learned potentials"}, "ground_state": {"method": "r²SCAN", "program": "dft", "energy_above_hull_meV_per_atom": 0, "magnetic_order": "none"}, "notes_on_the_results": {"notes": ["The free electrons' plasma energy is 4.19 eV (4.5 along b, 4.5 at 24° from c and 3.6 at 34° from a). The plasmon is given for light polarised in the direction in which the crystal conducts best. That polarisation's ε₁ first rises through zero at 0.86 eV, but with an ε₂ of 18 that is too damped to count as a plasmon. The lowest zero that is sharp, or has little loss, is the plasmon at 16.85 eV.", "Up to 8 eV, the mean ε₂ of the transitions between bands has local peaks of 26 at 2.2 eV and 14 at 4.5 eV. For light polarised in the direction in which the crystal conducts best, the ε₂ of the transitions between bands is already over 1 at 0.3 eV, the lowest energy that is looked at, so no onset is given. A clear window, in which it stays under 1 just above the plasmon, is looked for only where the plasmon lies under 5 eV.", "At 633 nm, depending on the polarisation, the reflectance runs from 51 to 55%, a contrast of 5 points by the unrounded values.", "The absorption of a small sphere of it in water has no strong, clear peak between 0.5 and 5 eV, but rises to 44 μm² per μm³ by 5 eV. The sphere's plasmon needs ε₁ near −3.5 and a small ε₂.", "From 3.09 eV to 4.11 eV, ε₁ is negative for one polarisation and positive for another, and that is the widest of several such stretches. But to count as hyperbolic it has to be larger in size than ε₂ in both, and no such range is 0.05 eV wide. Within that stretch it comes nearest at 3.42 eV, where ε is −2.3 + 12i at 37° from a and 2.0 + 9.9i along b."]}, "run_times": {"this_property": ["r²SCAN single point with independent-particle optics (9 atoms, 450 k-points, 225-point k-mesh for the optics, 108 bands, k·p interpolation between the k-points): 3.6 min on 4 vCPUs (Intel Xeon)."]}}